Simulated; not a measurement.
{"formula": "HfPd3Pt4", "space_group": "Immm", "property": "optical response and colour of a metal", "method": {"name": "r²SCAN", "program": "dft", "known_error": "In our tests on 21 metals, its reflectance near 633 nm missed the measured one by 4 percentage points in the median, but by 19 to 28 in copper, TiN and AuAl₂, and in an earlier test by 38 in VN."}, "notes": ["The spectrum is that of independent particles, without local fields or spin–orbit coupling. The free electrons' damping isn't calculated, but taken as 0.1 eV. The transitions between bands are smeared by 0.1 eV, and their lifetimes, which would smooth peaks and dips, are left out.", "A reflectance is a flat surface's at normal incidence, and the colour is that of its mirror reflection in daylight. They and ε are means over polarisations. The film is free-standing and has that mean ε, and the sunlight is AM1.5G. The sphere is far smaller than the wavelength, and a value for a range is a mean over photon energy.", "The lowest plasmon is taken as the first energy at which ε₁ rises through zero with an ε₂ under 2, or under 5 if that zero is sharp. The strongest peak of energy loss can lie far higher. Over 8 eV ε₁ often grazes zero, so the plasmon can be many eV wide, and another zero could have counted. Its energy hasn't been tested against measurement."], "values": {"unscreened_plasma_energy_of_free_electrons_eV": 4.48, "least_unscreened_plasma_energy_over_polarisations_eV": 3.15, "polarisation_of_plasmon_and_onset": "along a", "lowest_plasmon_eV": 22.14, "interband_onset_eV": null, "reflectance_percent": {"450 nm": 55, "550 nm": 65, "633 nm": 64, "650 nm": 64}, "permittivity_at_633_nm": {"ε1": -7.0, "ε2": 27}, "interband_ε2": {"0.5 eV": 84, "0.75 eV": 67, "1 eV": 56, "1.25 eV": 41, "1.5 eV": 33, "2 eV": 27, "3 eV": 14, "5 eV": 8.6}, "plasmonic_quality_−ε1/ε2_at_633_nm": 0.26, "colour_CIELAB": {"L*": 84, "a*": -3, "b*": 7, "C*": 8}, "sunlight_absorbed_by_an_opaque_piece_percent": 34, "daylight_through_a_10_nm_film_percent": 18, "width_of_hyperbolic_range_eV": 0.0, "absorption_of_a_small_sphere_in_water_um2_per_um3": {"400 to 700 nm": 14, "700 to 1350 nm": 3.6}, "mean_interband_ε2_from_800_to_2500_nm": 54}, "structure": {"cell": {"a": 3.925, "b": 3.958, "c": 16.009}, "sites": [["Hf", "2a", 0, 0, 0], ["Pd", "2c", 0.5, 0.5, 0], ["Pd", "4j", 0.5, 0, 0.1235], ["Pt", "4i", 0, 0, 0.2538], ["Pt", "4j", 0.5, 0, 0.3773]], "relaxed_in": "r²SCAN", "starting_structure": "a calculated one from the Alexandria database"}, "ground_state": {"method": "r²SCAN", "program": "dft", "energy_above_hull_meV_per_atom": 51, "magnetic_order": "none"}, "notes_on_the_results": {"notes": ["The free electrons' plasma energy is 4.48 eV (5.1 along a, 4.9 along b and 3.1 along c). The plasmon is given for light polarised along a, where the crystal conducts best. That polarisation's ε₁ first rises through zero at 8.28 eV, but with an ε₂ of 3.0 that is too damped to count as a plasmon. With such a loss a zero counts only if its width is under a fifth of its energy, and this one's width is 8.25 eV. The lowest zero that is sharp, or has little loss, is the plasmon at 22.14 eV.", "For light polarised along a, the ε₂ of the transitions between bands is already over 1 at 0.3 eV, the lowest energy that is looked at, so no onset is given. A clear window, in which it stays under 1 just above the plasmon, is looked for only where the plasmon lies under 5 eV.", "At 633 nm, depending on the polarisation, it reflects 67% along a, 64% along b and 61% along c, a contrast of 7 points by the unrounded values.", "The absorption of a small sphere of it in water has no strong, clear peak between 0.5 and 5 eV, but rises to 62 μm² per μm³ by 5 eV. The sphere's plasmon needs ε₁ near −3.5 and a small ε₂.", "From 0.49 eV to 1.59 eV, ε₁ is negative for one polarisation and positive for another, and that is the widest of several such stretches. But to count as hyperbolic it has to be larger in size than ε₂ in both, and no such range is 0.05 eV wide. Within that stretch it comes nearest at 0.96 eV, where ε is −26 + 63i along a, −27 + 60i along b and 11 + 55i along c."]}, "run_times": {"this_property": ["r²SCAN single point with independent-particle optics (8 atoms, 512 k-points, 156 bands, k·p interpolation between the k-points): 5.6 min on 4 vCPUs (Intel Xeon)."]}}